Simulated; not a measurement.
{"formula": "ScAl7N8", "space_group": "Cm", "property": "a dopant's or impurity's charge states, levels and formation energy", "of": {"defect": "Gd on Al's site", "site": ["Al", "2a", 0.0914, 0, 0.6677]}, "series": ["Guests on Al's site in ScAl7N8 (Cm)", "Gd on Al's site in different crystals"], "results": {"r²SCAN": {"method": {"name": "r²SCAN supercell at one k-point, searched from several starting structures in PBEsol, corrected for its size, and set against HSE06's band edges, with the energies of the states that are stable or nearly so from a larger supercell of 128 atoms, with the 4f electrons of Gd held in the core, as many as Gd³⁺ has", "program": "VASP 6.6.1 for the supercells and the alignment of the band edges, and our DFT code for the host's permittivities, gap in HSE06 and competing phases, with our own scripts for the search, the relaxations and the size correction", "known_error": "As it's run here, against 16 measured levels of s and p elements on a site (12 in Si or Ge), this method was 0.09 eV off on average, or 7% of the gap (34% at worst), where guessing mid-gap is 31% off. That passed our mark. It gave no value for 2 more. The tests of the method as it's run here weren't blind: the calculation, and our rules for which values count, were refined after results on those cases had been seen, though nothing was fitted to them. Any level at which the 4f shell of Gd gains or loses an electron is missing, and so is any charge that needs one. Formation energies were checked only for 8 interstitial 3d metals in Si, and were 0.43 eV (16%) from measured ones on average, and mostly too low.", "formation_energies": "They are VASP's, all raised by 0.15 eV, which is our DFT code's difference from it on single points at a charge of 0, each with its own elements. That is because VASP's PAW files here are lighter."}, "values": {"host_band_gap_in_HSE06_eV": 5.35, "stable_charges": [0], "transition_levels": [], "formation_energy_with_fermi_level_at_valence_band_top_eV": {"0": 1.7, "-1": 7.09, "-2": 12.85}, "formation_energy_with_fermi_level_in_mid_gap_eV": 1.7, "growth_for_these_energies": {"favours_the_defect": "most", "chemical_potentials_from_elements_at_0_K_eV": {"Gd": -2.62, "Al": -2.23}, "in_equilibrium_with": ["the phases into which the crystal would decompose, in its place", "solid AlN from the Materials Project", "solid GdN from the Materials Project"]}}, "bader_charges": {"method": "Bader's partition of r²SCAN's density in our DFT code, on VASP's structures and spins, in units of e. They are usually much smaller than formal charges.", "by_the_cell's_charge": {"0": {"guest": 1.87, "atom_that_it_replaces": 2.49, "nearest_neighbours": [{"element": "N", "count": 4, "mean_charge": -2.3, "in_the_perfect_crystal": -2.46}]}}}, "second_code": {"method": "Our DFT code repeated the stable states in r²SCAN as single points on VASP's structures and spins, with its own PAW files and its own energies of the elements. It then searched each for a lower electronic state, with the spin free and the atoms held. The structures, the band edges, any change in a larger supercell and any hydrogen-like estimate are taken from the first calculation, so those aren't checked. For a localised carrier only the closed shell at its structure was repeated, since its energy is taken from that.", "formation_energy_from_the_elements_in_mid_gap": {"VASP_eV": 1.16, "dft_eV": 1.31, "difference_as_percent": 13.0}, "search_by_charge": {"0": "It found no state more than 0.05 eV lower."}}}, "HSE06": {"method": {"name": "HSE06 supercell at one k-point, with the atoms relaxed from where r²SCAN left them after a search in PBEsol, and corrected for its size, with r²SCAN's changes of energy in a larger supercell of 128 atoms, with the 4f electrons of Gd held in the core, as many as Gd³⁺ has", "program": "Our DFT code, after the semilocal runs in VASP 6.6.1, with our own scripts for the search, the relaxations and the size correction", "known_error": "As it's run here, against 18 measured levels of s and p elements on a site (13 in Si or Ge), this method was 0.08 eV off on average, or 9% of the gap (36% at worst), and mostly too high, where guessing mid-gap is 32% off. That passed our mark. The tests of the method as it's run here weren't blind: the calculation, and our rules for which values count, were refined after results on those cases had been seen, though nothing was fitted to them. Any level at which the 4f shell of Gd gains or loses an electron is missing, and so is any charge that needs one."}, "values": {"host_band_gap_eV": 5.35, "stable_charges": null, "transition_levels": [{"charges": "+1/0", "above_valence_band_eV": null, "below_conduction_band_eV": null}]}}, "DD-RSH-CAM": {"method": {"name": "DD-RSH-CAM supercell at one k-point, with the atoms relaxed from where r²SCAN left them after a search in PBEsol, and corrected for its size, with r²SCAN's changes of energy in a larger supercell of 128 atoms, with the 4f electrons of Gd held in the core, as many as Gd³⁺ has", "program": "Our DFT code, after the semilocal runs in VASP 6.6.1, with our own scripts for the search, the relaxations and the size correction", "known_error": "As it's run here, against 16 measured levels of s and p elements on a site (13 in Si or Ge), this method was 0.10 eV off on average, or 10% of the gap (42% at worst), and mostly too high, where guessing mid-gap is 31% off. That passed our mark. It gave no value for 2 more. The tests of the method as it's run here weren't blind: the calculation, and our rules for which values count, were refined after results on those cases had been seen, though nothing was fitted to them. Any level at which the 4f shell of Gd gains or loses an electron is missing, and so is any charge that needs one."}, "values": {"host_band_gap_eV": 6.0, "stable_charges": null, "transition_levels": [{"charges": "+1/0", "above_valence_band_eV": null, "below_conduction_band_eV": null}, {"charges": "0/-1", "above_valence_band_eV": 5.91, "below_conduction_band_eV": 0.09}]}}}, "agreement": "This defect has no settled list of stable charges in HSE06 or DD-RSH-CAM, so the functionals aren't compared on those, or on whether it has donor or acceptor levels. No level has a value in two of them. Levels that aren't settled in HSE06 and DD-RSH-CAM are left out of this comparison, and may differ more. These results aren't independent: the hybrids start from r²SCAN's structures and spins, or from each other's, and try no other charge, and r²SCAN takes HSE06's band edges.", "formation_energy_from_the_elements_in_mid_gap": {"about": "The guest comes from its element at 0 K, and any atom that it replaces returns to its own, so no compound limits their chemical potentials. The Fermi level is in the middle of HSE06's gap, and each method has its own lowest charge there. The elements have r²SCAN's structures and magnetic orders in each method, but for weak moments and moves worth under 0.05 eV, and any change that r²SCAN found in a larger supercell is added in each. Unless it's noted otherwise, the r²SCAN and rev-vdW-DF2 values are VASP's, shifted by our DFT code's difference from it on single points in r²SCAN. The HSE06 value comes from the same code and supercells as its levels, with no dispersion forces. The rev-vdW-DF2 value comes from single points in VASP on r²SCAN's structures and spins, at each charge within 0.5 eV of the lowest in r²SCAN. HSE06's and rev-vdW-DF2's formation energies haven't been checked against measurements. The 4f electrons of Gd are held in the core, in the metal too, which may move all these values alike by some tenths of an eV.", "r²SCAN": {"program": "VASP, shifted towards our DFT code", "charge": 0, "energy_eV": 1.31}, "HSE06": {"program": "our DFT code", "charge": 0, "energy_eV": 1.33, "by_charge_with_fermi_level_at_valence_band_top_eV": {"0": 1.33}}, "rev-vdW-DF2": {"program": "VASP, shifted towards our DFT code", "charge": 0, "energy_eV": 1.49}, "agreement": {"on_the_sign": "they agree", "spread_eV": 0.18, "spread_as_percent_of_the_mean_size": 13}}, "explaining_quantities": {"about": "These are for the first supercell, and the charges that came out stable, except those whose energy is only an estimate. Each functional relaxes from the last one's structure, and stops once it's predicted to gain under 8 meV more (16 in r²SCAN, after its first step), so distances may be a few hundredths of an Å off its own minimum, or still the last one's. One k-point can split bonds that should be equal, by as much as 6% for a soft centre in a narrow gap, and so a splitting of that size doesn't show a real distortion. A guest's move off its site may be false too. Orbitals are Kohn–Sham ones at the supercell's one k-point, which misses the band edges, and count from that functional's own valence-band top with no correction for the cell's charge, so they aren't transition levels. The nearest atoms needn't all be bonded.", "host_band_edges_on_r²SCAN's_structure_with_the_mean_potentials_aligned": {"r²SCAN": {"valence_band_top_eV": 0.0, "conduction_band_bottom_eV": 4.67}, "HSE06": {"valence_band_top_eV": -0.62, "conduction_band_bottom_eV": 4.72}}, "host_static_permittivity_in_r²SCAN_principal_values": [8.4, 8.5, 10.1], "r²SCAN": {"moments_and_shares": "within VASP's atomic spheres", "nearest_atoms_of_the_replaced_atom_Å": {"N": [1.89, 1.92, 1.92, 1.92]}, "by_charge": {"+1": {"is_settled": false, "nearest_atoms_Å": {"N": [2.18, 2.19, 2.24, 2.25]}, "guest_off_its_site_Å": 0.15, "largest_move_of_a_host_atom_Å": 0.47, "percent_of_the_trapped_carrier_on_the_guest": 24}, "0": {"no_atom_moved_in_this_functional": true, "nearest_atoms_Å": {"N": [2.19, 2.2, 2.2, 2.24]}, "guest_off_its_site_Å": 0.05, "largest_move_of_a_host_atom_Å": 0.31, "the_cell's_moment_μB": 0, "highest_filled_orbital": {"eV": -0.01, "percent_on_the_guest": 9}, "lowest_empty_orbital": {"eV": 4.92, "percent_on_the_guest": 25}}}}, "HSE06": {"moments_and_shares": "Hirshfeld's and Voronoi's, in our DFT code", "nearest_atoms_of_the_replaced_atom_Å": {"N": [1.9, 1.92, 1.92, 1.92]}, "by_charge": {"+1": {"is_settled": false, "nearest_atoms_Å": {"N": [2.18, 2.19, 2.25, 2.28]}, "guest_off_its_site_Å": 0.14, "largest_move_of_a_host_atom_Å": 0.5, "the_cell's_moment_μB": 1, "moment_on_the_guest_μB": 0.08, "highest_filled_orbital": {"eV": -0.09, "percent_on_the_guest": 2}, "lowest_empty_orbital": {"eV": 1.1, "percent_on_the_guest": 8}}, "0": {"is_settled": false, "nearest_atoms_Å": {"N": [2.21, 2.22, 2.22, 2.26]}, "guest_off_its_site_Å": 0.04, "largest_move_of_a_host_atom_Å": 0.32, "the_cell's_moment_μB": 0, "highest_filled_orbital": {"eV": -0.04, "percent_on_the_guest": 2}, "lowest_empty_orbital": {"eV": 5.71, "percent_on_the_guest": 15}}}}, "DD-RSH-CAM": {"moments_and_shares": "Hirshfeld's and Voronoi's, in our DFT code", "nearest_atoms_of_the_replaced_atom_Å": {"N": [1.9, 1.92, 1.92, 1.92]}, "by_charge": {"+1": {"is_settled": false, "nearest_atoms_Å": {"N": [2.19, 2.2, 2.25, 2.28]}, "guest_off_its_site_Å": 0.14, "largest_move_of_a_host_atom_Å": 0.49, "the_cell's_moment_μB": 1, "moment_on_the_guest_μB": 0.09, "highest_filled_orbital": {"eV": -0.11, "percent_on_the_guest": 2}, "lowest_empty_orbital": {"eV": 2.27, "percent_on_the_guest": 10}}, "0": {"is_settled": false, "nearest_atoms_Å": {"N": [2.21, 2.22, 2.22, 2.26]}, "guest_off_its_site_Å": 0.05, "largest_move_of_a_host_atom_Å": 0.32, "the_cell's_moment_μB": 0, "highest_filled_orbital": {"eV": -0.07, "percent_on_the_guest": 2}, "lowest_empty_orbital": {"eV": 6.63, "percent_on_the_guest": 15}}, "-1": {"is_settled": false, "nearest_atoms_Å": {"N": [2.22, 2.23, 2.24, 2.31]}, "guest_off_its_site_Å": 0.16, "largest_move_of_a_host_atom_Å": 0.41, "the_cell's_moment_μB": 1, "moment_on_the_guest_μB": 0.18, "highest_filled_orbital": {"eV": 4.55, "percent_on_the_guest": 14}, "lowest_empty_orbital": {"eV": 6.65, "percent_on_the_guest": 18}}}}}, "structure": {"host": {"relaxed_in": "r²SCAN", "relaxed_by": "our DFT code", "cell": {"a": 10.037, "b": 6.322, "c": 7.426, "beta": 132.42}, "sites": [["Sc", "2a", 0, 0, 0], ["Al", "2a", 0.0914, 0, 0.6677], ["Al", "2a", 0.5068, 0, 0.0055], ["Al", "2a", 0.5827, 0, 0.6645], ["Al", "4b", 0.2545, 0.253, 0.5017], ["Al", "4b", 0.3413, 0.2476, 0.1728], ["N", "2a", 0.2063, 0, 1.0004], ["N", "2a", 0.2828, 0, 0.6684], ["N", "2a", 0.7005, 0, 0.0034], ["N", "2a", 0.7621, 0, 0.6476], ["N", "4b", 0.0329, 0.2643, 0.1804], ["N", "4b", 0.4455, 0.2523, 0.5034]], "starting_structure": "an ordered model of a disordered alloy, made by putting other elements into a structure from the Materials Project or the Crystallography Open Database and relaxing it with the learned potential PET-OMat"}, "defect_in_r²SCAN": {"supercell_vectors_Å": [[-5.012, 6.322, 5.48], [5.012, 6.322, -5.48], [-5.026, 6.322, -5.484]], "the_16_nearest_atoms_from_the_guest_by_charge_Å": {"+1, not settled": [["N", -0.53, 0.09, 2.11], ["N", -0.63, 1.87, -0.94], ["N", -0.72, -1.85, -1.04], ["N", 2.24, 0.09, 0.1], ["N", -3.02, 0.09, -0.05], ["Al", -2.62, -1.54, -0.86], ["Al", -2.51, 1.71, -0.86], ["Al", 2.66, -1.53, -0.83], ["Al", 0.08, -1.57, -2.76], ["Al", 0.07, 1.74, -2.68], ["Al", 0.03, -3.21, 0.08], ["Al", 2.63, 1.71, -0.83], ["Sc", -2.58, 0.09, 1.97], ["Al", 0.06, -1.48, 2.92], ["Al", 2.65, 0.09, 1.96], ["Al", 0.02, 3.31, 0.05]], "0": [["N", -0.61, 0.0, 2.1], ["N", -0.7, 1.81, -1.04], ["N", -0.7, -1.81, -1.04], ["N", 2.24, 0.0, 0.04], ["N", -3.09, 0.0, -0.12], ["Al", -2.56, 1.62, -0.94], ["Al", -2.56, -1.62, -0.94], ["Al", 2.6, 1.62, -0.9], ["Al", 2.6, -1.62, -0.9], ["Al", 0.01, -1.65, -2.75], ["Al", 0.01, 1.66, -2.75], ["Al", -0.03, -3.22, -0.02], ["Al", -0.03, 3.22, -0.02], ["Al", 2.62, 0.0, 1.9], ["Sc", -2.64, 0.0, 1.9], ["Al", 0.01, -1.58, 2.85]]}}}, "notes": {"on all the methods": ["Charges from +2 to −4 were calculated, in a supercell of 64 atoms whose images lie 9.8 Å apart. There, at one mean-value k-point, away from Γ, VASP relaxed 134 defect structures with PBEsol, and then, with r²SCAN, the best at each charge that the defect held. A relaxation stops, often at its first step in the second functional, once it is predicted to gain under 4 meV more in the first or 8 meV in the second (16 after its first step), and that gain is counted. One that runs out of steps may have up to 50 meV left. The size correction (after Kumagai and Oba) uses a static permittivity of 8.4 to 10.1 by axis. Of the structures in PBEsol, 12 began from random distortions on the reported site, at charges of 0, −1 and −2. Where PBEsol left other forms near the best there, the lowest few were relaxed in r²SCAN too. Last, two in PBEsol began from the best structure of a nearby charge. That stage found no clearly lower state that is counted. Each of three sites of Al had its own search through the charges. The numbers here are for the site Al1, on which the defect costs least in r²SCAN, to within 0.1 eV, in mid-gap. Of the five sites that Al has, only three were calculated.", "The 4f electrons of Gd are held in the core, so any band edge, level or trapping that they would bring is left out.", "The levels on the other sites are only for information, and are from r²SCAN's energies in the first supercell, counted from HSE06's valence-band top. On Al2 it costs 0.03 eV more in mid-gap, and has (+1/0) at 0.53 eV; (0/−1) at 5.26 eV. On Al4 it costs 0.47 eV more in mid-gap, and has (+1/0) at 0.58 eV; (0/−1) at 5.24 eV.", "An electron that might trap itself beside it wasn't sought.", "Only the nearest neighbours are listed, so longer bonds may be left out.", "An element's sites are numbered in the order in which the structure lists them.", "Every value leaves out spin–orbit coupling, which in r²SCAN hardly changes the host's gap.", "The host was relaxed with its symmetry kept. On a coarser k-mesh that both codes took, VASP's gap with the supercell's PAW files differs from our DFT code's in HSE06 by −0.011 eV (−0.2%), and in DD-RSH-CAM by −0.051 eV (−0.8%). The conduction-band bottom is set by our DFT code's gap, so depths below it from VASP's cells would change by as much against VASP's own.", "DD-RSH-CAM's share of exact exchange comes from the electronic permittivity in r²SCAN, and wasn't made self-consistent. Fitted to the screening in the random-phase approximation on r²SCAN's bands, its inverse range is 1.42 Å⁻¹.", "The search can still miss a lower structure. In 91 settled defects of a random sample, twelve further random starting structures at each charge that they held lowered the least energy at some Fermi level by over 0.1 eV in 11, in r²SCAN's first supercell. The median of those falls was 0.4 eV (17% of the gap), and the largest 1.9 eV. Counting unstable charges too, 27 of 424 states fell by over 0.1 eV. This record's values include no such further random structures.", "To scale any error here, 0.1 eV is 1.9% of this crystal's gap in HSE06. The tests and other runs of ours that the methods' notes cite mostly used earlier builds of the programs."], "on r²SCAN": ["Aligned by the mean electrostatic potential, HSE06's valence-band top lies 0.62 eV below r²SCAN's, and its conduction-band bottom 0.05 eV above r²SCAN's, whose gap is 4.67 eV with the supercell's settings. Unless it is said below, a deep level stays put while those edges move, so its depth changes by that edge's shift.", "With r²SCAN, VASP also relaxed the states that are stable or nearly so in a larger supercell, of 128 atoms whose images lie 11.9 Å apart, and corrected them likewise. That changed their energies by +0.05 eV at +1 with the hole trapped, +0.09 eV at 0 and +0.10 eV at −1. The results include those changes, while the structures and the relaxation that follows a capture are the first cell's. Any other charge takes the change of the nearest one that was repeated without a trapped carrier. Counting from the valence-band top, the first cell alone gave (+1/0) at 0.46 eV. Not all of that is settled.", "No negative state was found to be stable in the gap (though the crossing (0/−1) lies only 0.04 eV inside the conduction band).", "At a charge of 0, it has 4 N at 2.19 to 2.24 Å, where Al had 4 N at 1.91 Å. At a charge of +1 the defect has the localised hole. 45% of its orbital is on one N, with 24% on one Gd nearby. The N's 3 bonds to Al, of 1.87 Å, lengthen by 0.06 Å, and its bond to Gd, of 2.20 Å, lengthens by 0.04 Å.", "These energies put the crystal 84 meV per atom above its competing phases of other formulas, so it is taken as level with them, which narrows the chemical potentials' range or fixes them.", "The following capture's numbers are only for information, and aren't settled, since the energy of one of its two charges isn't. At a charge of +1 the defect can capture an electron from the conduction-band bottom, which frees 4.85 eV. The atoms then move, by 1.8 amu^½ Å in mass-weighted distance, and give 0.58 eV to phonons, so the emission peaks at 4.27 eV. Of that relaxation, 0.21 eV is the correction for the cell's size, mostly for the ions' polarisation beyond it. The motion and its forces are only those within the cell. By the forces that set off that motion, the phonons' mean energy is 71 meV, and so the Huang–Rhys factor is 8.2. That makes the band 0.48 eV wide at half its height in the cold, and 0.51 eV at 300 K. The two states' parabolas cross 7.9 eV up, which is the classical barrier to capture without light. Any error in HSE06's gap passes into these energies.", "A hole traps itself beside it by 0.50 eV, and in the perfect crystal by 0.40 eV, so the defect hardly binds it, and the energy and levels at a charge of +1 aren't counted.", "These numbers aren't settled, and are only for information. With the Fermi level at the valence-band top, the formation energy came out at 4.41 eV at a charge of +2 and 1.20 eV at +1. A localised carrier's energy is from an orbital of the distorted cell without it, and moves with its band edge from r²SCAN to HSE06. Counted from the valence-band top, the runs put the level (+1/0) at 0.50 eV.", "With the Fermi level at the valence-band top, the formation energy is 19.25 eV at a charge of −3 and 25.94 eV at −4. By these runs those charges are never stable, and in a larger cell the defect may not keep them.", "N₂ is taken as no richer than at 1000 K and 1 bar, and all else is at 0 K. No growth is in equilibrium with so unstable a crystal. ", "The supercell's shape and volume were held, and the strain around this Gd reaches its images, so the formation energies may be too high or too low.", "HSE06 often makes so wide a gap too narrow, by a few tenths of an eV or, in the widest, by over 2 eV, so levels may lie further from one edge or both than is given, and one just inside the true gap may be missed. The edges' error also passes into the formation energies of charged states, and of those with a shallow or localised carrier.", "The chemical potentials rest on energies at 0 K in r²SCAN, by our DFT code, of the elements, the host and any competing phases, each relaxed within its symmetry and searched for lower magnetic states in small cells. Those phases were picked from lists of known and predicted crystals by earlier calculations and learned potentials' estimates, so one may have been missed. Unmeasured cells that seem to be only the host with a little of the guest weren't counted.", "The formation energy depends only on the difference between the two chemical potentials, and other pairs may give the same.", "In our DFT code's runs too the 4f electrons of Gd were held in the core, which can put a potential that is counted from the metal some tenths of an eV off."], "on HSE06": ["Our DFT code then relaxed the perfect cell and seven of the defect's structures in HSE06, on the same lattice. The perfect cell's atoms moved by up to 0.01 Å, which gained 0.01 eV, and the defect's structures were given the same moves beforehand. The valence-band top and the gap of 5.35 eV are HSE06's by our DFT code for the crystal's own cell, whose atoms were relaxed likewise, but on a k-mesh and with its symmetry kept. That hardly changed the gap.", "The study in r²SCAN has these doubts. A hole traps itself beside it by 0.50 eV, and in the perfect crystal by 0.40 eV, so the defect hardly binds it, and the energy and levels at a charge of +1 aren't counted. The hybrid started only from its structures, so a level beside a charge of +1 isn't settled here either.", "At each structure's end our DFT code searched for a lower electronic state, with the net spin free. The atoms were held in that search, so it can miss a state that is lower only once they have moved. For the states that count it found none more than 0.03 eV lower.", "With r²SCAN, VASP also relaxed the states that are stable or nearly so in a larger supercell, of 128 atoms whose images lie 11.9 Å apart, and corrected them likewise. That changed their energies by +0.05 eV at +1, +0.09 eV at 0 and +0.10 eV at −1. HSE06 wasn't run in that cell, and its energies at those charges are given the same changes. Any other charge takes the change of the nearest one that was repeated without a trapped carrier. Where its own hole is spread and not trapped, that state takes the change of the one without it.", "As the Fermi level rises through the gap, the defect's charge seems to go from +1 to 0. (+1/0) isn't settled, and came out 0.23 eV above the valence-band top and 5.12 eV below the conduction-band bottom. No negative state was found to be stable in the gap (though −1 misses by under 0.01 eV).", "Counting from the valence-band top, the study from r²SCAN's energies, in the same gap, has (+1/0) at 0.50 eV. That study's energy at a charge of +1 isn't plain r²SCAN's, whose self-interaction tends to spread a carrier. The trapped hole's energy is taken from its orbital, as calculated in the same structure without that carrier. Not all of that study's levels are settled.", "At a charge of 0, it has 4 N at 2.21 to 2.26 Å, where Al had 4 N at 1.91 Å. At a charge of +1, with one unpaired electron and 58% of the atoms' spin on one N, it has 4 N at 2.18 to 2.28 Å, where Al had 4 N at 1.91 Å.", "The defect's own relaxation in HSE06 gained 0.02 eV at +2, 0.01 eV at +1, 0.01 eV at 0, 0.00 eV at −1, 0.01 eV at −2, 0.01 eV at −3 and 0.01 eV at −4. With self-interaction taken out, the study in r²SCAN traps a hole 0.50 eV from the valence-band top, at a charge of +1. Methods can differ by half an eV or more on such a carrier, even on one structure.", "The following capture's numbers are only for information, and aren't settled, since its level isn't. At a charge of +1 the defect can capture an electron from the conduction-band bottom, which frees 5.12 eV. The atoms then move, by 1.8 amu^½ Å in mass-weighted distance, and give 0.71 eV to phonons, so the emission peaks at 4.41 eV. Of that relaxation, 0.20 eV is the correction for the cell's size, mostly for the ions' polarisation beyond it. The motion and its forces are only those within the cell. By the forces that set off that motion, the phonons' mean energy is 72 meV, and so the Huang–Rhys factor is 9.8. That makes the band 0.53 eV wide at half its height in the cold, and 0.57 eV at 300 K. The two states' parabolas cross 6.9 eV up, which is the classical barrier to capture without light. Any error in HSE06's gap passes into these energies.", "HSE06 often makes so wide a gap too narrow, by a few tenths of an eV or, in the widest, by over 2 eV, so levels may lie further from one edge or both than is given, and one just inside the true gap may be missed.", "The search can miss holes that are trapped on separate anions, and the hybrid was given a further start for them only where its notes say so, on one choice of atoms. So a state with several holes may lie lower than any here, by some tenths of an eV or more, which would move or add levels on the valence band's side."], "on DD-RSH-CAM": ["Our DFT code then relaxed the perfect cell and seven of the defect's structures in DD-RSH-CAM, on the same lattice. The perfect cell's atoms moved by up to 0.01 Å, which gained 0.01 eV, and the defect's structures were given the same moves beforehand. The valence-band top and the gap of 6.00 eV are DD-RSH-CAM's by our DFT code for the crystal's own cell, whose atoms were relaxed likewise, but on a k-mesh and with its symmetry kept. That hardly changed the gap. DD-RSH-CAM's share of exact exchange falls from 100% at short range to 22% at long range, which is the inverse of the crystal's electronic permittivity, and is half way between at 0.3 Å.", "The study in r²SCAN has these doubts. A hole traps itself beside it by 0.50 eV, and in the perfect crystal by 0.40 eV, so the defect hardly binds it, and the energy and levels at a charge of +1 aren't counted. The hybrid started only from its structures, so a level beside a charge of +1 isn't settled here either.", "At each structure's end our DFT code searched for a lower electronic state, with the net spin free. The atoms were held in that search, so it can miss a state that is lower only once they have moved. For the states that count it found none more than 0.03 eV lower.", "With r²SCAN, VASP also relaxed the states that are stable or nearly so in a larger supercell, of 128 atoms whose images lie 11.9 Å apart, and corrected them likewise. That changed their energies by +0.05 eV at +1, +0.09 eV at 0 and +0.10 eV at −1. DD-RSH-CAM wasn't run in that cell, and its energies at those charges are given the same changes. Any other charge takes the change of the nearest one that was repeated without a trapped carrier. Where its own hole is spread and not trapped, that state takes the change of the one without it.", "As the Fermi level rises through the gap, the defect's charge seems to go from +1 to 0, then −1. (+1/0) isn't settled, and came out 0.79 eV above the valence-band top and 5.21 eV below the conduction-band bottom. (0/−1) lies 5.91 eV above the valence-band top and 0.09 eV below the conduction-band bottom.", "Counting from the valence-band top, the study from r²SCAN's energies, in HSE06's gap of 5.3 eV, has (+1/0) at 0.50 eV. That puts (+1/0) 4.85 eV below HSE06's conduction-band bottom. That study's energy at a charge of +1 isn't plain r²SCAN's, whose self-interaction tends to spread a carrier. The trapped hole's energy is taken from its orbital, as calculated in the same structure without that carrier. Not all of that study's levels are settled.", "At a charge of 0, it has 4 N at 2.21 to 2.26 Å, where Al had 4 N at 1.91 Å. At a charge of +1, with one unpaired electron and 65% of the atoms' spin on one N, it has 4 N at 2.19 to 2.28 Å, where Al had 4 N at 1.91 Å. At a charge of −1, with one unpaired electron and 43% of the atoms' spin on one Sc and one Gd, it has 4 N at 2.22 to 2.31 Å, where Al had 4 N at 1.91 Å.", "The defect's own relaxation in DD-RSH-CAM gained 0.03 eV at +2, 0.03 eV at +1, 0.02 eV at 0, 0.01 eV at −1, 0.01 eV at −2, 0.03 eV at −3 and 0.01 eV at −4. With self-interaction taken out, the study in r²SCAN traps a hole 0.50 eV from the valence-band top, at a charge of +1. Methods can differ by half an eV or more on such a carrier, even on one structure.", "The following capture's numbers are only for information, and aren't settled, since its level isn't. At a charge of +1 the defect can capture an electron from the conduction-band bottom, which frees 5.21 eV. The atoms then move, by 1.8 amu^½ Å in mass-weighted distance, and give 0.77 eV to phonons, so the emission peaks at 4.44 eV. Of that relaxation, 0.21 eV is the correction for the cell's size, mostly for the ions' polarisation beyond it. The motion and its forces are only those within the cell. By the forces that set off that motion, the phonons' mean energy is 72 meV, and so the Huang–Rhys factor is 11. That makes the band 0.55 eV wide at half its height in the cold, and 0.59 eV at 300 K. The two states' parabolas cross 6.4 eV up, which is the classical barrier to capture without light. Any error in DD-RSH-CAM's gap passes into these energies.", "The level (0/−1) lies so near the conduction-band bottom that the charge −1 may not be stable.", "The search can miss holes that are trapped on separate anions, and the hybrid was given a further start for them only where its notes say so, on one choice of atoms. So a state with several holes may lie lower than any here, by some tenths of an eV or more, which would move or add levels on the valence band's side."]}, "run_times": ["HSE06 single point, with a search for lower states, in our DFT code, 2 runs (64 atoms): 77 to 113 s each on 8 vCPUs (AMD EPYC, Intel Xeon).", "HSE06 relaxation, with a search for lower states, in our DFT code, 8 runs (64 atoms): 65 to 724 s each on 8 vCPUs (AMD EPYC, Intel Xeon).", "HSE06 band edges of the host in our DFT code (16 atoms): 15 s on 16 vCPUs (AMD EPYC).", "HSE06 relaxation of the host's own cell in our DFT code (16 atoms): 73 s on 8 vCPUs (Intel Xeon).", "HSE06 band edges of the host in our DFT code (16 atoms): 43 s on 8 vCPUs (AMD EPYC).", "DD-RSH-CAM single point, with a search for lower states, in our DFT code, 2 runs (64 atoms): 198 to 253 s each on 8 vCPUs (AMD EPYC, Intel Xeon).", "DD-RSH-CAM relaxation, with a search for lower states, in our DFT code, 8 runs (64 atoms): 95 to 917 s each on 8 vCPUs (AMD EPYC, Intel Xeon).", "DD-RSH-CAM band edges of the host in our DFT code (16 atoms): 23 s on 16 vCPUs (AMD EPYC).", "DD-RSH-CAM relaxation of the host's own cell in our DFT code (16 atoms): 127 s on 8 vCPUs (Intel Xeon).", "DD-RSH-CAM band edges of the host in our DFT code (16 atoms): 192 s on 8 vCPUs (Intel Xeon).", "HSE06 single point of a reference in our DFT code, 2 runs (1 to 2 atoms): 12 to 35 s each on 8 vCPUs (AMD EPYC).", "r²SCAN single point, with a search for lower states, in our DFT code, 3 runs (64 atoms): 20 to 46 s each on 8 vCPUs (AMD EPYC).", "r²SCAN single point of a reference in our DFT code, 2 runs (1 to 2 atoms): 3 to 4 s each on 8 vCPUs (AMD EPYC)."]}